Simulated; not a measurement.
{"property": "XPS core-level shifts at a defect", "host": "4H-SiC", "formula": "SiC", "space_group": "P6_3mc", "defect": "an interstitial N next to an interstitial O", "symbol": "N_i–O_i(-1)", "charge": -1, "series": ["Core-level shifts of O in 4H-SiC", "Core-level shifts of N in 4H-SiC", "Core-level shifts of the host's atoms around an interstitial guest next to an interstitial O in 4H-SiC"], "method": "Every value is calculated by DFT, and not measured, in the plane-wave PAW program VASP 6.6.1. The cell has 160 sites, on a lattice from r²SCAN in our DFT code, with one mean-value k-point, a cutoff of 410 eV and the PAW files C, N, O and Si_GW. The start is the lowest state of this charge in an earlier search of many sites, shapes and spins, in r²SCAN and HSE06. Its relaxation is in the meta-GGA r²SCAN, as a closed shell. That state's bonds, charges and core levels are used to choose at most three atoms, within 5.5 Å of the defect. On that structure, r²SCAN, the screened hybrid HSE06 and the GGA PBEsol give each one's binding energy as the difference of two total energies (ΔSCF), without and with a whole core hole. Its electron leaves the cell, the valence electrons relax, and the atoms and the other core electrons are held. The hole has no spin, and there is no spin–orbit coupling. Such an energy holds a constant of the PAW file, so only its shift is given, from a reference in the same supercell. Our own code aligns each cell with the perfect one by its far atoms' core levels, and takes out the potential of a charged defect's images, as Kumagai and Oba's point charges (Phys. Rev. B 89, 195205) in the crystal's calculated static permittivity. Bader charges are from critic2, with the smooth valence density summed in the whole density's basins, so they can differ from all-electron ones. The warm-ups start from neutral atoms' density, which in a charged cell draws a harmless warning from VASP's mixer (BRMIX).", "definitions": "A positive shift is to a higher binding energy. It's that between two peaks of one sample, with one Fermi level, in the limit of few defects. A defect that moves the Fermi level also moves all the peaks together, which isn't counted. A charged defect's own potential is counted, with no screening by free carriers or by a nearby defect of the other sign. The initial-state part is from the Kohn–Sham core level in the ground state, and the screening part is the rest, which is negative where the electrons screen the hole better than at the reference. The final state is the one that an SCF with a closed shell reached, and there are no satellites, widths or intensities. Few atoms lie beside a dilute defect, so a shift doesn't show that its peak could be seen. A small v is a vacancy.", "lab_check": "This method missed its lab check, whose mark was a mean miss of 25%. On 36 shifts of a host's atom with one or two known bonds changed, r²SCAN's mean miss was 0.63 eV, or 56% of the measured shifts' mean size (59% in HSE06 and 52% in PBEsol). Of the 34 that were measured at 0.3 eV or more, it gave 33 the right sign and 1 almost no shift, but it gave the smaller shift of Si–H in silicon the wrong sign. All are lines of O, C, Si, Ge or As, so no metal's line was checked, and none was measured at a lone defect in a bulk crystal. They are of the same bond at a surface, at an interface or in a film, where its strain, screening and charge differ. Our shift was too large in 13 of the 14 where our defect was charged (mostly O–H), and too small in 15 of the 22 where it was neutral. On 6 shifts between two forms of a guest, mostly in heavily doped or implanted samples, r²SCAN's mean miss was 2.55 eV (89%), with every sign right. Most of that miss is from two shifts in SiO₂ between forms of opposite charge, which it made about 2.5 times too large.", "known_error": "In our tests in r²SCAN, a cell about twice as large moved 35 shifts at 16 charged defects by a mean 0.02 eV (1.5% of their mean size) and at most 0.08, and 12 shifts at 6 neutral ones by a mean 0.04 eV (6%) and at most 0.15, at a deep defect in silicon. A cutoff of 600 eV with harder PAW files for the light elements moved 20 shifts by a mean 0.01 eV (0.7%). Like atoms' core levels in the perfect cells differ by up to 0.04 eV, and mostly by under 0.01, so a shift of under 0.1 eV means little. Searching 61 defects again, with three times the random moves, found a lower state at 7 of their 183 stable charges (4%).", "lines": [{"line": "O 1s", "atom": "O1", "which": "the defect's own O", "neighbours_in_r²SCAN": "1 C at 1.44 Å and 3 Si at 1.84 to 2.00 Å", "Bader_charge_in_r²SCAN_e": -1.46, "against": "the line of O_C(+2) in the same crystal", "shift_eV": {"r²SCAN": -3.39, "HSE06": -3.39, "PBEsol": -3.06}, "agreement_between_methods": "The three methods agree on the sign. They span 0.33 eV, or 10% of their mean size.", "parts_in_r²SCAN_eV": {"initial_state": -3.99, "screening": 0.6}, "alignment_and_images_included_in_r²SCAN_eV": -0.91, "reference_sites_in_r²SCAN": [{"neighbours": "4 Si at 2.00 to 2.02 Å", "Bader_charge_e": -1.66}]}, {"line": "N 1s", "atom": "N2", "which": "the defect's own N", "neighbours_in_r²SCAN": "1 C at 1.42 Å and 2 Si at 1.68 to 1.74 Å", "Bader_charge_in_r²SCAN_e": -1.93, "against": "the line of N_C(+1) in the same crystal", "shift_eV": {"r²SCAN": -2.74, "HSE06": -2.79, "PBEsol": -2.54}, "agreement_between_methods": "The three methods agree on the sign. They span 0.25 eV, or 9% of their mean size.", "parts_in_r²SCAN_eV": {"initial_state": -3.16, "screening": 0.42}, "alignment_and_images_included_in_r²SCAN_eV": -0.58, "reference_sites_in_r²SCAN": [{"neighbours": "4 Si at 1.91 to 1.92 Å", "Bader_charge_e": -2.29}]}, {"line": "C 1s", "atom": "C3", "which": "the C whose bonds the defect changes most, or one of several such, which is on or near a site of its own, 1.4 Å from the nearest part of the defect", "neighbours_in_r²SCAN": "1 N at 1.42 Å, 1 O at 1.44 Å and 2 Si at 1.83 Å", "Bader_charge_in_r²SCAN_e": -0.45, "against": "the line of C on the same kind of site in the perfect crystal", "shift_eV": {"r²SCAN": 1.74, "HSE06": 1.71, "PBEsol": 1.69}, "shift_from_the_mean_line_of_all_its_sites_eV": {"r²SCAN": 1.72, "HSE06": 1.68, "PBEsol": 1.66}, "agreement_between_methods": "The three methods agree on the sign. They span 0.05 eV, or 3% of their mean size.", "parts_in_r²SCAN_eV": {"initial_state": 1.32, "screening": 0.42}, "alignment_and_images_included_in_r²SCAN_eV": -0.24, "reference_sites_in_r²SCAN": [{"is_this_atom's": true, "share": 0.5, "neighbours": "4 Si at 1.88 to 1.90 Å", "Bader_charge_e": -2.73, "shift_from_the_mean_eV": -0.03}, {"share": 0.5, "neighbours": "4 Si at 1.89 Å", "Bader_charge_e": -2.73, "shift_from_the_mean_eV": 0.03}]}], "structure_in_r²SCAN": {"shape": "One O lies between the sites, with 1 C at 1.44 Å and 3 Si at 1.84 to 2.00 Å. One N lies 0.71 Å from a 4-fold site of C, with 1 C at 1.42 Å and 2 Si at 1.68 to 1.74 Å. Those two atoms are 2.17 Å apart. Of the host's other atoms, these have drawn apart: C–Si from 1.88 to 2.71 Å. The site of C that holds C and N is of kind 1 of 2, which has 4 Si at 1.88 to 1.90 Å in the perfect crystal.", "largest_force_eV_per_Å": 0.03, "triplet_above_the_closed_shell_at_this_structure_and_k_point_eV": 2.4, "nearest_and_most_shifted_atoms": {"columns": "atom, x, y and z (Å from the defect's middle), Bader charge (e), and initial-state shift (eV; C 1s, N 1s, O 1s and Si 2p) from its own site in the perfect crystal, or for one of the defect's own atoms from its reference", "rows": ["O1 -0.007 -1.033 -0.326 -1.46 -3.99", "N2 0.007 1.033 0.326 -1.93 -3.16", "C3 -0.006 -0.268 0.891 -0.45 +1.32", "Si4 0.005 2.411 1.295 +2.84 -0.44", "Si5 -0.004 0.506 -1.330 +2.87 -0.50", "Si6 1.477 -2.123 -1.100 +2.76 -0.28", "Si7 -1.492 -2.130 -1.104 +2.75 -0.27", "C8 -1.618 -0.378 -1.914 -2.71 -0.97", "C9 1.607 -0.375 -1.915 -2.71 -0.97", "C10 1.632 -2.358 0.803 -2.70 -0.74", "C11 -1.647 -2.373 0.800 -2.70 -0.70", "Si12 -1.688 -0.654 1.509 +2.74 -0.73", "Si13 1.676 -0.646 1.512 +2.73 -0.74", "C14 -0.007 -3.101 -1.792 -2.70 -0.60", "C15 -0.003 2.314 -1.900 -2.74 -0.81", "C16 -1.563 3.190 0.718 -2.75 -0.53"]}, "references": {"N_C(+1)": "One N lies on a 4-fold site of C, with 4 Si at 1.91 to 1.92 Å. The site of C that holds N is of kind 1 of 2, which has 4 Si at 1.88 to 1.90 Å in the perfect crystal.", "O_C(+2)": "One O lies on a 4-fold site of C, with 4 Si at 2.00 to 2.02 Å. The site of C that holds O is of kind 1 of 2, which has 4 Si at 1.88 to 1.90 Å in the perfect crystal."}, "primitive_cell_Å": ["3.0779 0.0000 0.0000", "-1.5390 2.6655 0.0000", "0.0000 0.0000 10.0772"], "supercell_matrix": [[0, 4, 0], [2, -1, -1], [-5, -2, 0]], "nearest_image_Å": 12.3}, "run_times": ["r²SCAN relaxation in VASP, with core levels and a triplet's single point, 3 runs (160 to 162 atoms): 338 to 726 s each on 16 vCPUs (AMD EPYC, Intel Xeon).", "r²SCAN relaxation of the perfect cell in VASP, with core levels and Bader charges (160 atoms): 369 s on 16 vCPUs (AMD EPYC).", "r²SCAN single point in VASP, and its Bader charges in critic2, 4 runs (160 to 162 atoms): 209 to 310 s each on 16 vCPUs (AMD EPYC).", "r²SCAN single points without a core hole and with each, in VASP, from a semilocal warm-up, 4 runs (160 to 162 atoms): 234 to 834 s each on 16 vCPUs (AMD EPYC, Intel Xeon).", "HSE06 single point without a core hole, in VASP, from a semilocal warm-up, 4 runs (160 to 162 atoms): 651 to 729 s each on 16 vCPUs (AMD EPYC).", "HSE06 single point with a core hole, in VASP, from a semilocal warm-up, 7 runs (160 to 162 atoms): 537 to 775 s each on 16 vCPUs (AMD EPYC).", "PBEsol single points without a core hole and with each, in VASP, from a semilocal warm-up, 4 runs (160 to 162 atoms): 113 to 472 s each on 16 vCPUs (AMD EPYC).", "PBEsol single point without a core hole, in VASP, from a semilocal warm-up (160 atoms): 72 s on 16 vCPUs (AMD EPYC)."]}